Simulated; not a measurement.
{"property": "how strain changes a hop's barrier", "host": "bixbyite Y2O3", "formula": "Y2O3", "defect": "In on a site of Y paired with a vacancy of Y", "symbol": "In_Y–v_Y", "method": "Plane-wave PAW DFT, in a supercell of 160 sites with one k-point away from Γ, Gaussian smearing of 0.01 eV and no symmetry, at 0 K and without vibrations, dispersion or spin–orbit coupling. The starts are the lowest form and the highest saddle of the lowest path for long-range travel that a search with elastic bands had found in r²SCAN, without strain and with an older build. That path keeps the vacancy within 5.2 Å of the guest. r²SCAN relaxed the atoms to 0.005 eV/Å without strain, and to 0.01 at each strain of the series. The saddle, to twice those forces, came from a minimum-mode search that tested its curvature and order once but not its ends, and was mostly followed by relaxations across that mode and our own Newton steps along it. HSE06 and PBEsol each moved the atoms again, without strain. Each method has its own lattice and elastic constants, and its cutoff's middle is 570 eV in r²SCAN, 510 eV in HSE06 and 510 eV in PBEsol. Each relaxed cell was searched for lower electronic states. A strained one starts from the unstrained structure and magnetic order, so another form may come lower under strain. Dipoles come from the stress less the perfect supercell's, averaged over the defect's own symmetry. Charged formation energies have Kumagai and Oba's correction, with r²SCAN's static permittivity and its slope in the strain. Their dipoles take the band edge's own slope, in place of the program's estimated offset. A barrier is a plain difference of energies.", "known_error": "This kind missed its check against measurements. The main methods missed five measured migration volumes, all small, by 93% of their mean size on average. Only one was in a host with a gap, germanium, where r²SCAN has the right sign but over twice the size. No saddle's anisotropy was checked. A migration volume can depend on the supercell's size, mostly in oxides and Ge. In r²SCAN a larger supercell changed 13 of 77 migration volumes by over 10% and 0.5 Å³, with a median of 19% among those. Ten of them were among the 32 in oxides, and two among the five in Ge.", "definitions": "Strain and stress are positive in tension. The conventional cell's a lies along x and its b in the plane of x and y, and tensors are listed as xx, yy, zz, yz, xz and xy. The elastic dipole is minus the formation energy's slope in the strain, with the atoms' chemical potentials fixed. The relaxation volume is that energy's slope in the pressure, where 1 Å³ is 6.24 meV/GPa. It's the crystal's change of volume at a fixed number of sites. An atom's listed neighbours are only its nearest, and may leave out bonds that are over about a tenth longer. So these volumes and the series leave out the new site that a vacancy's atom may take elsewhere, which its formation volume and enthalpy would include. A charged defect's values depend on where its electrons go, and have the Fermi level tied to the valence band's top unless they name the conduction band. Where a strain splits either edge, dipoles and slopes take its mean. The barrier is the saddle's energy over the lowest form's, which needn't lie beside it, and leaves out the defect's formation. The migration dipole is the saddle's less the mean over the lowest form's orientations, and a positive migration volume means that pressure raises the barrier. Under biaxial strain the crystal is a film on the named plane with a free face, and under uniaxial stress a bar along the named direction with free sides, both by linear elasticity. Slopes are for the printed orientation under each equivalent plane or direction. The series takes at each sign the one that lowers the energy most, as if the defect could turn, and does so for the form and the saddle separately, so it gives the easiest copy of this hop, which needn't be enough for long-range travel. The barrier's slopes hold only while a strain splits the lowest form's orientations by less than kT.", "notes": ["Another saddle on the path lay within 0.15 eV of this one, and could become the highest under strain.", "Another form lay within 0.15 eV of the lowest, and could fall below it under strain.", "This charge needn't be the stable one at a given Fermi level.", "In r²SCAN the correction for the charge's images gives +3 Å³ of the relaxation volume of the lowest form, which is less sure for that.", "In r²SCAN the correction for the charge's images gives +3 Å³ of the relaxation volume of the saddle, which is less sure for that."], "host_crystal": {"space_group": "Ia-3", "a_b_c_Å": {"r²SCAN": [10.609, 10.609, 10.609], "HSE06": [10.587, 10.587, 10.587], "PBEsol": [10.544, 10.544, 10.544]}, "volume_per_atom_Å3": {"r²SCAN": 14.93, "HSE06": 14.83, "PBEsol": 14.65}, "bulk_modulus_GPa": {"r²SCAN": 149, "HSE06": 149, "PBEsol": 149}, "elastic_constants_in_r²SCAN_GPa": {"C11": 223, "C12": 112, "C44": 75}, "band_gap_eV": {"r²SCAN": 4.67, "HSE06": 5.69, "PBEsol": 4.12}, "gap_under_pressure_meV_per_GPa": {"r²SCAN": 27.2, "HSE06": 28.9, "PBEsol": 25.6}}, "lowest_form": {"charge": -3, "net_spin_μB": 0, "structure_in_r²SCAN": {"point_group_within_0.1_Å": "1", "in_words": "One In has 6 O at 2.07 to 2.38 Å, and lies on a site of Y, which in the perfect crystal has 6 neighbours at a mean 2.28 Å. A site of Y, which in the perfect crystal has 6 neighbours at a mean 2.28 Å, is empty, with 6 O at 2.60 to 2.71 Å from its middle. The host's other largest moves are O by 0.43 Å, O by 0.36 Å, O by 0.35 Å and O by 0.35 Å.", "nearest_atoms_Å": ["In 1.34 0.00 1.51", "O 0.46 1.24 0.10", "O 2.46 -1.04 -0.07", "O -0.23 -1.37 2.28", "O 2.93 1.37 2.30", "O 2.59 -1.48 2.76", "O 0.05 1.46 2.87", "O -0.08 1.52 -3.20", "O -2.86 1.71 -0.24", "O 0.19 -1.72 -2.77", "O -2.61 -1.54 0.21", "O -3.06 -1.27 -3.05"]}, "Bader_charges_and_volumes_in_r²SCAN": "In +1.93 e and 13.0 Å³; the perfect host's O -1.47 e and 16.2 Å³; the perfect host's Y +2.21 e and 12.9 Å³", "elastic_dipole_eV": {"r²SCAN": [8.6, 8.4, 9.1, -3.4, 4.3, -2.5], "HSE06": [9.3, 9.0, 9.7, -3.2, 4.2, -2.5], "PBEsol": [9.0, 8.9, 9.4, -3.2, 4.0, -2.3]}, "relaxation_volume_Å3": {"r²SCAN": 9.4, "HSE06": 10.1, "PBEsol": 9.8}, "relaxation_volume_with_the_Fermi_level_at_the_conduction_band_Å3": {"r²SCAN": -3.7, "HSE06": -3.8, "PBEsol": -2.5}}, "saddle": {"charge": -3, "net_spin_μB": 0, "structure_in_r²SCAN": {"point_group_within_0.1_Å": "1", "in_words": "One In has 5 O at 2.07 to 2.20 Å, and lies on a site of Y, which in the perfect crystal has 6 neighbours at a mean 2.28 Å. One Y lies between the sites, with 1 O at 2.02 Å, 2 O at 2.18 to 2.22 Å and 1 O at 2.72 Å. A site of Y, which in the perfect crystal has 6 neighbours at a mean 2.28 Å, is empty, with 6 O at 2.35 to 2.63 Å from its middle. A site of Y, which in the perfect crystal has 6 neighbours at a mean 2.28 Å, is empty, with 6 O at 2.25 to 2.55 Å from its middle. The host's other largest moves are O by 0.44 Å, O by 0.36 Å, O by 0.34 Å and O by 0.31 Å.", "nearest_atoms_Å": ["Y -1.04 -0.76 0.01", "In 2.15 1.33 -0.68", "O 0.90 -0.17 0.00", "O 3.29 0.26 -2.19", "O -1.68 -0.10 -1.97", "O 1.02 2.87 0.37", "O 0.96 2.20 -2.31", "O 3.79 2.54 0.15", "O -2.04 -2.62 0.70", "O -1.96 -0.45 2.55", "O 0.95 -3.04 0.37", "O -2.17 2.30 0.17", "O 0.94 -2.74 -2.80", "O -2.23 -3.14 -2.35", "O -1.80 2.73 3.35", "O 1.17 -0.06 3.16"]}, "Bader_charges_and_volumes_in_r²SCAN": "In +1.93 e and 13.0 Å³; Y +2.18 e and 15.5 Å³", "elastic_dipole_eV": {"r²SCAN": [14.9, 7.8, 2.3, -2.7, 4.4, 6.2], "HSE06": [16.0, 9.0, 3.4, -2.7, 4.5, 5.6], "PBEsol": [15.0, 8.4, 2.9, -2.7, 4.3, 6.0]}, "relaxation_volume_Å3": {"r²SCAN": 9.0, "HSE06": 10.2, "PBEsol": 9.5}, "relaxation_volume_with_the_Fermi_level_at_the_conduction_band_Å3": {"r²SCAN": -4.1, "HSE06": -3.8, "PBEsol": -2.8}}, "hop": {"largest_moves_between_its_ends": "Y by (-0.7, 1.6, 1.3) Å", "barrier_eV": {"r²SCAN": 2.43, "HSE06": 2.47, "PBEsol": 2.37}, "migration_dipole_eV": {"r²SCAN": [6.2, -0.9, -6.3, -2.7, 4.4, 6.2], "HSE06": [6.7, -0.3, -5.9, -2.7, 4.5, 5.6], "PBEsol": [6.0, -0.6, -6.1, -2.7, 4.3, 6.0]}, "migration_volume_Å3": {"r²SCAN": -0.3, "HSE06": 0.1, "PBEsol": -0.3}, "slopes_of_the_barrier": {"meV_per_%_of_biaxial_strain": {"(0 0 1)": {"r²SCAN": -117, "HSE06": -121, "PBEsol": -117}, "(0 1 0)": {"r²SCAN": -8, "HSE06": -11, "PBEsol": -5}, "(1 0 0)": {"r²SCAN": 134, "HSE06": 128, "PBEsol": 129}}, "meV_per_%_of_strain_under_uniaxial_stress": {"[1 1 0]": {"r²SCAN": -121, "HSE06": -116, "PBEsol": -118}, "[1 -1 0]": {"r²SCAN": 27, "HSE06": 19, "PBEsol": 25}, "[1 0 -1]": {"r²SCAN": 49, "HSE06": 49, "PBEsol": 49}, "[1 0 1]": {"r²SCAN": -56, "HSE06": -58, "PBEsol": -53}, "[0 1 -1]": {"r²SCAN": 22, "HSE06": 19, "PBEsol": 20}, "[0 1 1]": {"r²SCAN": 86, "HSE06": 84, "PBEsol": 84}}}, "classical_rates_with_an_assumed_prefactor_of_1e13_per_s": {"at_400_°C": {"log10_of_hops_per_s": {"r²SCAN": -5.2, "HSE06": -5.5, "PBEsol": -4.7}, "factor_at_1_GPa_of_pressure": {"r²SCAN": 1.0, "HSE06": 0.98, "PBEsol": 1.0}, "range_of_the_methods_in_decades": 0.8}}}, "agreement_of_the_methods": "Each of the defect's volumes and slopes has 3 methods. Of the 13 that aren't close to zero, they agree on every sign, and their range is a median 9% of the largest size.", "series_in_r²SCAN": {"hydrostatic_pressure": {"volume_change_%": [-1.5, 0.0, 1.5], "pressure_GPa": [2.31, 0.0, -2.16], "lowest_form": {"mean_distance_from_In_to_its_5_nearest_O_Å": [2.197, 2.208, 2.22], "mean_distance_from_an_empty_site_of_Y_to_its_neighbours_Å": [2.606, 2.637, 2.667]}, "saddle": {"mean_distance_from_In_to_its_5_nearest_O_Å": [2.155, 2.165, 2.176], "mean_distance_from_an_empty_site_of_Y_to_its_neighbours_less_any_that_has_left_its_site_Å": [2.454, 2.478, 2.502]}, "barrier_eV": [2.42, 2.429, 2.43]}, "biaxial_strain_on_(0 0 1)_unless_another_is_named": {"strain_%": [-2.0, -1.0, 0.0, 1.0, 2.0], "stress_GPa": [-4.7, -2.29, 0.0, 2.16, 4.2], "volume_change_per_unit_strain": 0.99, "lowest_form": {"plane": ["(0 0 1)", "(0 0 1)", null, "(0 1 0)", "(0 1 0)"], "mean_distance_from_In_to_its_5_nearest_O_Å": [2.191, 2.2, 2.208, 2.214, 2.22], "mean_distance_from_an_empty_site_of_Y_to_its_neighbours_Å": [2.599, 2.617, 2.637, 2.658, 2.679]}, "saddle": {"plane": ["(1 0 0)", "(1 0 0)", null, "(0 0 1)", "(0 0 1)"], "mean_distance_from_In_to_its_5_nearest_O_Å": [2.146, 2.156, 2.165, 2.172, 2.181], "mean_distance_from_an_empty_site_of_Y_to_its_neighbours_less_any_that_has_left_its_site_Å": [2.443, 2.46, 2.478, 2.495, 2.514]}, "barrier_eV": [2.143, 2.294, 2.429, 2.304, 2.158]}, "uniaxial_stress_along_[1 1 0]_unless_another_is_named": {"strain_%": [-1.0, 0.0, 1.0], "stress_GPa": [-1.81, 0.0, 1.76], "volume_change_per_unit_strain": 0.4, "lowest_form": {"direction": ["[1 0 -1]", null, "[1 0 1]"], "mean_distance_from_In_to_its_5_nearest_O_Å": [2.207, 2.208, 2.211], "mean_distance_from_an_empty_site_of_Y_to_its_neighbours_Å": [2.63, 2.637, 2.647]}, "saddle": {"direction": ["[0 1 1]", null, "[1 1 0]"], "mean_distance_from_In_to_its_5_nearest_O_Å": [2.16, 2.165, 2.171], "mean_distance_from_an_empty_site_of_Y_to_its_neighbours_less_any_that_has_left_its_site_Å": [2.469, 2.478, 2.482]}, "barrier_eV": [2.392, 2.429, 2.36]}}, "run_times": ["r²SCAN relaxation and search for lower states of the perfect supercell, in the DFT code (160 atoms): 117 s on 16 vCPUs (AMD EPYC).", "r²SCAN relaxation and search for lower states, in the DFT code (159 atoms): 339 s on 16 vCPUs (Intel Xeon).", "r²SCAN relaxations and searches for lower states under strain of the perfect supercell, in the DFT code, 8 runs (160 atoms): 205 to 550 s each on 16 vCPUs (AMD EPYC).", "r²SCAN relaxations and searches for lower states under strain, in the DFT code (159 atoms): 2,162 s on 16 vCPUs (AMD EPYC 9755).", "r²SCAN saddle search and search for lower states, in the DFT code (159 atoms): 1,805 s on 16 vCPUs (Intel Xeon).", "r²SCAN saddle searches and searches for lower states under strain, in the DFT code (159 atoms): 4,714 s on 16 vCPUs (Intel Xeon).", "HSE06 relaxation and search for lower states of the perfect supercell, in the DFT code (160 atoms): 39 s on one H200.", "HSE06 relaxation and search for lower states, in the DFT code (159 atoms): 38 s on one H100.", "HSE06 saddle search and search for lower states, in the DFT code (159 atoms): 42 s on one H100.", "PBEsol relaxation and search for lower states of the perfect supercell, in the DFT code (160 atoms): 136 s on 8 vCPUs (AMD EPYC).", "PBEsol relaxation and search for lower states, in the DFT code (159 atoms): 188 s on 8 vCPUs (AMD EPYC 9755).", "PBEsol saddle search and search for lower states, in the DFT code (159 atoms): 246 s on 8 vCPUs (AMD EPYC 9755)."]}